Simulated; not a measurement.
{"formula": "Ba2YRuO6", "space_group": "Fm-3m", "property": "magnetic ground state among collinear orders", "method": {"name": "r²SCAN", "program": "our DFT code", "known_error": "On insulators without a U in our tests, it told rightly whether a magnet has a net moment or is an antiferromagnet in 124 of 135, missed measured ordered moments by 0.4 μB on average, and gave an order to 9 of 22 that really have none. Its competing phases and elements may have used one too. Put on one zero, their energies agreed within 0.13 meV per atom in nine of ten, but about one magnetic run in fifty ended in another state."}, "notes": ["The moments are spins alone, and a site's is that within a sphere whose radius is about 0.4 of its atom's shortest bond. That holds only a third to three quarters of a 4d or 5d ion's spin."], "caution": "Some of these results are doubtful; see the notes after them.", "structure": {"cell": {"a": 8.353}, "sites": [["Ba", "8c", 0.25, 0.25, 0.25], ["Y", "4a", 0, 0, 0], ["Ru", "4b", 0.5, 0.5, 0.5], ["O", "24e", 0.2658, 0, 0]], "relaxed_in": "r²SCAN", "starting_structure": "a measured one from the Crystallography Open Database"}, "values": {"magnetic_order": "antiferromagnetic", "kind_of_order_is_decided_in_this_method": true, "net_moment_μB_per_formula_unit": 0.0, "site_moments_μB": {"Ru": [1.57, -1.57], "O": [0.1, -0.1]}, "list_of_orders": [{"order": "the ground state's order (spins opposed in 2/3 of the Ru–Ru pairs at 5.91 Å)", "energy_meV_per_magnetic_atom": -48}, {"order": "spins opposed in half of the Ru–Ru pairs at 5.91 Å", "energy_meV_per_magnetic_atom": -38}, {"order": "parallel spins", "energy_meV_per_magnetic_atom": 0}, {"order": "no moments", "energy_meV_per_magnetic_atom": 920}]}, "measured": ["The measured magnetic order is antiferromagnetic, in a type I fcc pattern, by neutron diffraction, at low temperature (quoted by Thompson et al., Physical Review B, 2016).", "The measured ordered moment of its Ru atoms is 2.05 μB, at 1.8 K, by polarised neutron scattering, on a powder (Nilsen et al., Physical Review B, 2015).", "Another published value of the ordered moment of its Ru atoms is 2.56 μB, at 5 K, by neutron diffraction, on a powder (Paddison et al., npj Quantum Materials, 2024).", "A real order can be non-collinear, or repeat over a longer distance than any of the few arrangements that are calculated.", "An ordered moment that is measured by neutrons includes the orbital part, and in an antiferromagnet is lowered by zero-point fluctuations of the spins, while a calculated one is the spin within a sphere."], "ground_state": {"method": "r²SCAN", "program": "our DFT code", "energy_above_hull_meV_per_atom": 0}, "repeats": [{"of": "relaxation and ground state", "report": ["VASP relaxed Ba₂YRuO₆ again in r²SCAN, from our DFT code's structure but with its own starting spins, with VASP's own PAW files and energies of the elements. Our DFT code's values are in brackets.", "It has space group Fm-3m, with a = 8.354 Å (8.353 Å).", "Formation energy: −2.760 eV per atom (−2.753).", "Volume: 14.58 Å³ per atom (14.57).", "Gap: 0.94 eV (0.94).", "Net moment: 0.00 μB per formula unit (0.00).", "Largest site moment: 1.57 μB (1.57).", "Magnetism: antiferromagnetic, with no net moment. Spins are opposed in 2/3 of the Ru–Ru pairs at 5.91 Å and in none at 8.35 Å. The spins form alternating (100) layers, 4.2 Å apart. The moments within atomic spheres, whose radii are about 0.4 of each atom's shortest bond and so grow with it, are Ru ±1.57, O ±0.11 μB.", "This is the lowest state found from four collinear starts. On the structure relaxed from parallel spins, rougher runs with fewer k-points give the states these energies in meV per Ru, by the share of Ru–Ru pairs that are opposed: this order (2/3 at 5.91 Å), −45; half at 5.91 Å, −37; parallel, 0; no moments, +921. With the full k-points, and relaxed only where that promised a gain, this state lies 49 meV per Ru below parallel spins. Relaxing this order promised next to no gain, so its structure is the one to which the parallel start relaxed. In the list, the state at +921 is a metal."], "run_times": {"this_calculation": ["VASP, r²SCAN single point, 9 runs: from 56 s (10 atoms, 5×5×5 k-mesh, light settings) to 9.3 min (20 atoms, 64 k-points, spin-polarised, light settings) on 4 vCPUs (Intel Xeon), summing to 37 min.", "VASP, r²SCAN single point (20 atoms, 64 k-points, spin-polarised): 6.2 min on 16 vCPUs (AMD EPYC).", "The learned potential PET-OMat, finite-difference Hessian to precondition DFT's relaxation (10 atoms): 11 s on 4 vCPUs (AMD EPYC).", "VASP, r²SCAN relaxation (10 atoms, 4×4×4 k-mesh, spin-polarised, 2 steps): 2.7 min on 16 vCPUs (AMD EPYC).", "VASP, r²SCAN single point with band energies (20 atoms, 64 k-points, bands at 78 k-points, spin-polarised): 15 min on 16 vCPUs (AMD EPYC).", "Together these used 8.8 vCPU-hours."]}}], "notes_on_the_results": {"notes": ["By their coarse meshes of k-points, the list's energies can be several meV off.", "Spins are opposed in 2/3 of the Ru–Ru pairs at 5.91 Å and in none at 8.35 Å. The spins form alternating (100) layers, 4.2 Å apart.", "This is the lowest state found from four collinear starts. The list's distances and energies, per Ru, are from rougher runs with fewer k-points, on the structure relaxed from parallel spins. With the full k-points, and relaxed only where that promised a gain, this state lies 48 meV per Ru below parallel spins. Relaxing this order promised next to no gain, so its structure is the one to which the parallel start relaxed. In the list, the state at +920 is a metal.", "Without a U, the gap in r²SCAN of a compound with moments on an open d shell can be several times too narrow.", "The ground state leaves out spin–orbit coupling, which is strong on Ru, and can change or remove the moments, and with them the order and any gap."]}}